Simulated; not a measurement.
{"formula": "AuSn3", "space_group": "I-42m", "property": "orbital make-up of the electronic states", "method": {"name": "r²SCAN, with Löwdin's projections of the states", "program": "our DFT code", "known_error": "In our tests on 61 crystals, our DFT code and VASP agreed within 0.05 eV on a centre and 1 point on a share nine times in ten, but another choice of orbitals often changes a share by 10 to 60% of itself, and typically moves a centre by 0.1 eV, or by 0.3 for an early metal's d and 0.7 for a metal's p."}, "notes": ["Our DFT code projects the states on free atoms' orbitals, made orthogonal by Löwdin's method, and our own script averages over energy, so counts and shares are approximate.", "A shell's centre is the mean energy of the middle 80% of its filled states, over all its element's atoms, and its marks are the means around their 10% and 90% points. Its count includes its share of the bonds, so a formally empty shell has one too.", "Energies are from the Fermi level, and states are counted down to −12 eV, or −17 for Sn 5s and Sn 5p. A shell may have gaps between its marks, so its centre is a mean and needn't be a level. Weight in a distant band can pull a mark far out, and the centre too.", "Densities of states are of both spins, and are converged to about 5%, except beside narrow peaks and in dips. Those at the Fermi level are averaged over about 0.1 eV, so beside a steep edge they take in its tail.", "The rest of the states lies in shells that aren't named, such as most elements' outer s, or in no orbital, as between the atoms. Most metals' empty p shells aren't projected on, so their neighbours' counts and shares take in part of that weight.", "These states are calculated without spin–orbit coupling, which would split Au 5d and Sn 5p.", "The remaining notes are on the crystal's structure and ground state.", "r²SCAN puts grey tin, the reference for Sn, about 0.1 eV per atom too far below white tin, the metal (against the real difference in Mehl et al., arXiv:2010.07168). So a metal's formation energy can be about 0.1 eV too high for each Sn atom, as our fit to measured intermetallics also finds, with a wide scatter. That changes its energy above the hull only where elemental Sn is a competing phase."], "caution": "The crystal's structure or ground state is in some doubt; see the notes after the results.", "structure": {"cell": {"a": 11.816, "c": 5.708}, "sites": [["Au", "8f", 0.2939, 0, 0], ["Sn", "8g", 0.3607, 0, 0.5], ["Sn", "8i", 0.0921, 0.0921, 0.267], ["Sn", "8i", 0.2199, 0.2199, 0.8831]], "relaxed_in": "r²SCAN", "starting_structure": "a calculated one from the Alexandria database"}, "values": {"filled_shells": {"Au 5d": {"electrons_per_atom": 9.6, "centre_eV": -5.16, "lower_mark_eV": -6.4, "upper_mark_eV": -3.8}, "Sn 5s": {"electrons_per_atom": 1.7, "centre_eV": -6.72, "lower_mark_eV": -10.0, "upper_mark_eV": -2.0}, "Sn 5p": {"electrons_per_atom": 2.4, "centre_eV": -3.41, "lower_mark_eV": -8.3, "upper_mark_eV": -0.6}}, "states_at_the_fermi_level_per_eV_per_atom": 0.41, "mean_states_per_eV_per_atom_in_ranges_from_the_fermi_level": {"−1.5 to 0 eV": 0.46, "−0.3 to 0 eV": 0.4, "0 to 0.3 eV": 0.39, "0 to 1.5 eV": 0.42}, "shares_at_the_fermi_level_percent": {"Sn 5p": 75, "Sn 5s": 13, "Au 5d": 5, "the rest": 8}, "states_at_the_fermi_level_per_eV_per_atom_of_its_element": {"Au 5d": 0.081, "Sn 5s": 0.069, "Sn 5p": 0.41}}, "ground_state": {"method": "r²SCAN", "program": "our DFT code", "energy_above_hull_meV_per_atom": 121, "magnetic_order": "none"}, "notes_on_the_results": {"notes": ["Within 1.5 eV of the Fermi level the density of states, per eV and atom and averaged over about 0.1 eV, is highest (0.52) at −1.10 eV. Within 1.5 eV of the Fermi level it is lowest (0.35) at +0.35 eV.", "The remaining notes are on the crystal's structure and ground state.", "The crystal's relaxation moved far from the starting structure."]}, "run_times": {"this_property": ["Our DFT code, r²SCAN single point with density of states (16 atoms, 7×7×7 k-mesh, 13×13×13 k-mesh for the density of states): 2.8 min on 16 vCPUs (Intel Xeon)."]}}